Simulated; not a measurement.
{"formula": "LaSe2F", "space_group": "P-1", "property": "Bader charges", "method": {"name": "r²SCAN, with Bader's analysis of the density", "program": "our DFT code", "known_error": "In our tests on over 100 crystals, our DFT code's and VASP's mean charges of an element differed by 0.01 e in the median, and by about 0.3 e at most, in perchlorates, where our DFT code's match a calculation with all the electrons."}, "notes": ["A Bader charge is not an oxidation state: in a salt it's usually smaller, and in an alloy it also counts how the atoms share the space.", "Our own script averages the atoms' charges, and gives any maximum of the density on a bond between two like atoms of a non-metal or metalloid to those atoms.", "The remaining notes are on the crystal's structure and ground state.", "The gap in r²SCAN is typically 20 to 30% too narrow, by our tests."], "structure": {"cell": {"a": 4.219, "b": 5.843, "c": 8.449, "alpha": 94.98, "beta": 97.52, "gamma": 110.47}, "sites": [["La", "2i", 0.2049, 0.0214, 0.2928], ["Se", "2i", 0.0732, 0.5409, 0.6457], ["Se", "2i", 0.4815, 0.1938, 0.9745], ["F", "2i", 0.315, 0.085, 0.5815]], "relaxed_in": "r²SCAN", "starting_structure": "a calculated one from the Alexandria database"}, "values": {"mean_charges_e": {"La": 2.06, "Se": -0.63, "F": -0.81}, "mean_basin_volumes_Å3": {"La": 20.2, "Se": 31.6, "F": 12.3}}, "ground_state": {"method": "r²SCAN", "program": "our DFT code", "energy_above_hull_meV_per_atom": 67, "magnetic_order": "none"}, "run_times": {"this_property": ["Our DFT code, r²SCAN single point with Bader charges (8 atoms, 216 k-points): 11 s on 16 vCPUs (AMD EPYC)."]}}